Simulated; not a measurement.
{"material": "amorphous Y₀.₇Si₀.₃O₁.₆₅ on monolayer MoS₂", "family": "amorphous insulators on monolayer channels", "design": {"channel": "MoS2", "host": "Y", "guest": "Si", "share": 0.3, "nitrogen": 0}, "what": "one periodic stack of amorphous Y₀.₇Si₀.₃O₁.₆₅ and monolayer MoS₂, with two interfaces", "formula": "Mo12Y30H8O75S24Si13", "method": "A stack is periodic, with one perfect trigonal prismatic sheet of 12 formula units between the two faces of a film of the insulator. The film was melted and quenched alone by the learned potential PET-MAD, with every mass set to 25 u, and four hydrogens on each face, which extra anions balance (two H₂O in an oxide). Restraints kept it within 21 Å, the anions apart, and each hydrogen on an anion near its face. That potential, with D3's dispersion, laid the sheet on the film and set the stack's height. Then r²SCAN+rVV10 relaxed its atoms for up to about eight steps at Γ, and r²SCAN at one other k-point lined up the sheet and the film's middle by the potentials at their atoms. The insulator's edges are medians over 6 cells of the glass alone, which PET-MAD quenched and r²SCAN relaxed. They are from PBE0 with 1/ε∞ of exact exchange, in one snapshot of PET-MAD's zero-point and 300 K vibrations. The sheet is cut from the 2H crystal, as r²SCAN+rVV10 relaxes that. Its edges are the free sheet's in HSE06, each moved as spin–orbit coupling moves r²SCAN's. The code is our DFT code, but for the crystal, the spin–orbit shifts and the glass's ε∞, which are VASP's.", "check_against_measurements": {"summary": "This method failed its check, against 20 barriers for holes by photoemission on MoS₂ and WS₂ of one or more layers. A change of insulator was 1.31 eV off (root mean square), where 0.5 was allowed and predicting no change gives 1.28. The values were 1.0 eV off, and the worst, one each of TiO₂ and ZnO, 2.5 eV. Three changes of channel on silica were 0.95 eV off, against 0.57. Six conduction edges by internal photoemission were from 0.4 eV too low to 1.4 eV too high. These figures are from before hydrogen was tethered to the anions in the melt. The channel's gap, which the barrier for electrons subtracts, is unchecked, as are the density, the permittivity and the bonds.", "properties": {}}, "caveats": ["The barriers rest on the dipoles of the film's faces, which the potential and the assumed amount of hydrogen set, and the standard errors leave that out. The potential feels no long-range field, and nothing keeps a film unpolarised. So a stack's barriers are for the film's middle, between faces whose own can differ by 2 eV. An insulator that is grown on a sheet may meet it quite differently, and its screening of the sheet's gap isn't included.", "A stack has a gap if r²SCAN gives it over 0.3 eV at its one k-point. The others are averaged in, and the mean is unsound if they are the majority.", "By our own rule, a cell is partly crystallised if its cations' strongest Bragg peak is over half a perfect crystal's. Glassy ones have 0.15 to 0.4 of it, and some lie between.", "The hybrid's gaps of these glasses can miss those of real films by about 2 eV either way. Silica's is 9.9 eV against a measured 8.9 (Afanas'ev and Stesmans, 2000).", "The quick quench leaves defects in some films, such as molecules of water, or silicon with under four anions."], "this_stack": {"electron_barrier_ev": 3.254, "hole_barrier_ev": 1.208, "r2scan_gap_at_one_k_point_ev": 1.742}, "mean_of_all_stacks": {"electron_barrier_ev": 3.145, "hole_barrier_ev": 1.318, "percent_with_a_gap": 100.0}, "partly_crystallised": false, "strongest_bragg_peak_of_the_cations": 0.255, "closest_pair_across_without_hydrogen": {"atoms": "S–O", "angstrom": 3.01}, "hydrogens_on_no_anion": 0, "quench_ps": 14.4, "structure_from_learned_potential": {"lattice_angstrom": [[11.0, 0.0, 0.0], [-5.5, 9.526, 0.0], [0.0, 0.0, 25.69]], "sites_fractional": [["Mo", 0.1494, 0.6612, 0.0683], ["S", 0.8166, 0.3267, 0.0081], ["S", 0.8163, 0.3274, 0.1293], ["Mo", 0.3154, 0.9921, 0.0692], ["S", 0.983, 0.6604, 0.0078], ["S", 0.9833, 0.6606, 0.1293], ["Mo", 0.1491, 0.1578, 0.0686], ["S", 0.8166, 0.8261, 0.0075], ["S", 0.8137, 0.8248, 0.128], ["Mo", 0.3156, 0.4938, 0.0678], ["S", 0.9827, 0.1597, 0.0084], ["S", 0.9809, 0.1574, 0.1287], ["Mo", 0.4816, 0.8259, 0.0679], ["S", 0.1485, 0.4936, 0.0077], ["S", 0.1506, 0.4962, 0.1284], ["Mo", 0.4835, 0.3268, 0.0685], ["S", 0.1501, 0.9927, 0.0082], ["S", 0.1493, 0.993, 0.1295], ["Mo", 0.6493, 0.6586, 0.0675], ["S", 0.3157, 0.3254, 0.0079], ["S", 0.3137, 0.3271, 0.1283], ["Mo", 0.8136, 0.9911, 0.0682], ["S", 0.4826, 0.6596, 0.0072], ["S", 0.4838, 0.6598, 0.1281], ["Mo", 0.6497, 0.1595, 0.0687], ["S", 0.3156, 0.8272, 0.0079], ["S", 0.3164, 0.826, 0.1294], ["Mo", 0.8171, 0.4941, 0.0684], ["S", 0.4822, 0.1582, 0.0092], ["S", 0.4833, 0.1602, 0.1293], ["Mo", 0.9833, 0.8259, 0.0685], ["S", 0.6499, 0.4922, 0.0075], ["S", 0.6515, 0.4951, 0.1281], ["Mo", 0.9829, 0.3276, 0.069], ["S", 0.6486, 0.9929, 0.0076], ["S", 0.6468, 0.9913, 0.1284], ["O", 0.5433, 0.0763, 0.5349], ["O", 0.5156, 0.0943, 0.6683], ["O", 0.417, 0.6645, 0.2521], ["Y", 0.8623, 0.2911, 0.4102], ["O", 0.6649, 0.8165, 0.7813], ["Y", 0.7745, 0.2576, 0.6553], ["O", 0.9804, 0.4246, 0.8075], ["Si", 0.3288, 0.0115, 0.2917], ["Y", 0.1114, 0.64, 0.4252], ["O", 0.3428, 0.5221, 0.707], ["O", 0.2128, 0.5303, 0.5609], ["Y", 0.721, 0.5213, 0.4624], ["O", 0.8938, 0.4938, 0.4458], ["O", 0.9567, 0.6408, 0.7636], ["O", 0.7527, 0.6483, 0.2471], ["Y", 0.1594, 0.4864, 0.6464], ["Y", 0.825, 0.0214, 0.7548], ["Si", 0.4814, 0.182, 0.5245], ["Y", 0.65, 0.7858, 0.2611], ["Si", 0.7491, 0.7993, 0.6656], ["O", 0.0898, 0.4231, 0.4197], ["O", 0.1725, 0.2739, 0.5582], ["Y", 0.1875, 0.8741, 0.769], ["Y", 0.294, 0.4672, 0.3924], ["O", 0.0863, 0.7427, 0.5025], ["Y", 0.9604, 0.7483, 0.2996], ["O", 0.0878, 0.9873, 0.601], ["O", 0.1789, 0.4755, 0.316], ["Si", 0.0412, 0.5506, 0.7646], ["O", 0.4295, 0.9333, 0.7531], ["O", 0.3079, 0.9065, 0.5992], ["O", 0.923, 0.9074, 0.2485], ["O", 0.7635, 0.6939, 0.7081], ["O", 0.4178, 0.9383, 0.3115], ["O", 0.1471, 0.824, 0.6853], ["O", 0.2894, 0.0825, 0.3425], ["O", 0.1888, 0.8866, 0.2659], ["O", 0.6837, 0.9077, 0.3314], ["O", 0.4536, 0.4883, 0.328], ["O", 0.6071, 0.402, 0.3825], ["Si", 0.4333, 0.816, 0.4189], ["O", 0.301, 0.3075, 0.763], ["Y", 0.5275, 0.6763, 0.4957], ["O", 0.0799, 0.3507, 0.231], ["O", 0.7873, 0.5327, 0.5462], ["O", 0.4168, 0.337, 0.6677], ["O", 0.5931, 0.8653, 0.4376], ["Y", 0.2909, 0.0967, 0.6391], ["O", 0.8977, 0.2738, 0.3071], ["O", 0.8688, 0.9611, 0.6794], ["O", 0.0231, 0.5527, 0.2669], ["O", 0.5983, 0.7951, 0.6707], ["O", 0.741, 0.6722, 0.3529], ["O", 0.8934, 0.2741, 0.5008], ["O", 0.3894, 0.9351, 0.4251], ["Si", 0.3082, 0.3618, 0.7013], ["Y", 0.0695, 0.2148, 0.4744], ["Si", 0.1797, 0.1387, 0.7721], ["O", 0.0734, 0.6455, 0.6128], ["O", 0.8732, 0.0954, 0.4287], ["Y", 0.4643, 0.2817, 0.8216], ["O", 0.3602, 0.7037, 0.372], ["O", 0.541, 0.2857, 0.8946], ["Y", 0.9135, 0.6275, 0.6753], ["O", 0.708, 0.1194, 0.7297], ["O", 0.5445, 0.2121, 0.7635], ["Y", 0.9887, 0.1221, 0.6077], ["O", 0.1921, 0.0563, 0.7217], ["Y", 0.2579, 0.7111, 0.2961], ["Si", 0.5437, 0.0892, 0.731], ["Y", 0.779, 0.6973, 0.7921], ["Y", 0.3177, 0.4335, 0.2576], ["O", 0.464, 0.2431, 0.5792], ["Y", 0.733, 0.0457, 0.5115], ["Y", 0.3154, 0.8786, 0.5116], ["O", 0.3211, 0.7303, 0.6601], ["O", 0.9913, 0.8519, 0.8179], ["Y", 0.7881, 0.8811, 0.3971], ["Y", 0.9343, 0.8199, 0.543], ["O", 0.4698, 0.3712, 0.2325], ["Si", 0.0325, 0.4148, 0.2804], ["O", 0.3375, 0.7093, 0.4677], ["Y", 0.6491, 0.079, 0.3044], ["O", 0.5333, 0.5703, 0.4206], ["O", 0.9231, 0.023, 0.5287], ["O", 0.7308, 0.013, 0.2377], ["O", 0.5511, 0.8416, 0.5453], ["O", 0.9607, 0.3474, 0.6099], ["O", 0.4573, 0.1438, 0.2609], ["Y", 0.954, 0.1248, 0.2496], ["Si", 0.2121, 0.7781, 0.6383], ["O", 0.5751, 0.2999, 0.4816], ["O", 0.2948, 0.4301, 0.4797], ["Si", 0.2817, 0.4355, 0.5425], ["Y", 0.9645, 0.4823, 0.5391], ["Y", 0.4398, 0.7345, 0.7373], ["Y", 0.4654, 0.1697, 0.4085], ["O", 0.0309, 0.1224, 0.7858], ["O", 0.206, 0.669, 0.773], ["O", 0.7636, 0.7446, 0.4805], ["O", 0.1513, 0.1939, 0.2974], ["O", 0.0064, 0.9569, 0.3554], ["O", 0.7414, 0.4325, 0.6531], ["O", 0.6256, 0.5158, 0.8343], ["Y", 0.5956, 0.4624, 0.6052], ["Si", 0.5878, 0.5328, 0.3655], ["O", 0.0925, 0.7129, 0.3536], ["Y", 0.5335, 0.921, 0.6168], ["O", 0.7524, 0.0787, 0.605], ["O", 0.4462, 0.5132, 0.5626], ["O", 0.3335, 0.0856, 0.4937], ["O", 0.194, 0.2126, 0.4004], ["O", 0.2495, 0.0881, 0.8176], ["O", 0.7759, 0.7344, 0.6122], ["O", 0.6466, 0.1662, 0.3812], ["O", 0.0019, 0.4785, 0.7069], ["Si", 0.1501, 0.1091, 0.3494], ["O", 0.1547, 0.2815, 0.6719], ["H", 0.4584, 0.2344, 0.2506], ["H", 0.6878, 0.5483, 0.2449], ["H", 0.502, 0.3729, 0.1976], ["H", 0.9154, 0.8661, 0.2147], ["H", 0.0241, 0.938, 0.8371], ["H", 0.5402, 0.2449, 0.9275], ["H", 0.0308, 0.4413, 0.8396], ["H", 0.6385, 0.4891, 0.8692]]}, "structure_after_r2scan": {"lattice_angstrom": [[11.0, 0.0, 0.0], [-5.5, 9.526, 0.0], [0.0, 0.0, 25.69]], "sites_fractional": [["Mo", 0.1096, 0.6609, 0.0666], ["S", 0.7772, 0.3269, 0.0063], ["S", 0.776, 0.3277, 0.1282], ["Mo", 0.2758, 0.9933, 0.0673], ["S", 0.943, 0.6614, 0.0058], ["S", 0.9432, 0.6603, 0.1278], ["Mo", 0.1094, 0.16, 0.0672], ["S", 0.7769, 0.8279, 0.0057], ["S", 0.7736, 0.8261, 0.1273], ["Mo", 0.2756, 0.4942, 0.0665], ["S", 0.943, 0.1608, 0.0067], ["S", 0.9414, 0.1582, 0.1281], ["Mo", 0.4429, 0.8275, 0.0663], ["S", 0.1085, 0.4933, 0.006], ["S", 0.1103, 0.4961, 0.1276], ["Mo", 0.4432, 0.3276, 0.0666], ["S", 0.1095, 0.9937, 0.0065], ["S", 0.1095, 0.9934, 0.1282], ["Mo", 0.6094, 0.6603, 0.0658], ["S", 0.2755, 0.3265, 0.006], ["S", 0.2765, 0.3285, 0.1275], ["Mo", 0.7749, 0.9933, 0.0668], ["S", 0.4421, 0.6603, 0.0053], ["S", 0.4435, 0.6608, 0.1268], ["Mo", 0.6094, 0.1604, 0.0669], ["S", 0.276, 0.8278, 0.0059], ["S", 0.2767, 0.8264, 0.1279], ["Mo", 0.7771, 0.4942, 0.0665], ["S", 0.4414, 0.1595, 0.0067], ["S", 0.443, 0.1603, 0.1276], ["Mo", 0.9426, 0.8271, 0.0671], ["S", 0.6099, 0.4929, 0.0052], ["S", 0.6117, 0.4961, 0.1263], ["Mo", 0.9434, 0.3276, 0.0676], ["S", 0.6096, 0.9944, 0.0057], ["S", 0.6082, 0.9932, 0.1276], ["O", 0.5488, 0.056, 0.5344], ["O", 0.5342, 0.0943, 0.6694], ["O", 0.4199, 0.6604, 0.255], ["Y", 0.8521, 0.291, 0.4195], ["O", 0.683, 0.816, 0.7829], ["Y", 0.7991, 0.2597, 0.6588], ["O", 0.9918, 0.4325, 0.8114], ["Si", 0.3316, 0.0064, 0.2937], ["Y", 0.1136, 0.6395, 0.4268], ["O", 0.3661, 0.5274, 0.7075], ["O", 0.266, 0.5362, 0.5688], ["Y", 0.7256, 0.5254, 0.4653], ["O", 0.9017, 0.4997, 0.4517], ["O", 0.9724, 0.6427, 0.7639], ["O", 0.7558, 0.6457, 0.2443], ["Y", 0.1808, 0.4905, 0.6481], ["Y", 0.8446, 0.0213, 0.7576], ["Si", 0.5192, 0.1862, 0.5242], ["Y", 0.6521, 0.7815, 0.2648], ["Si", 0.765, 0.8005, 0.6681], ["O", 0.084, 0.4179, 0.419], ["O", 0.1925, 0.2678, 0.5572], ["Y", 0.2044, 0.8763, 0.7688], ["Y", 0.289, 0.4599, 0.3913], ["O", 0.0829, 0.758, 0.5008], ["Y", 0.9615, 0.7478, 0.3003], ["O", 0.1104, 0.9909, 0.6003], ["O", 0.1766, 0.4687, 0.3151], ["Si", 0.0564, 0.5523, 0.7658], ["O", 0.4451, 0.9375, 0.7555], ["O", 0.3238, 0.9081, 0.599], ["O", 0.9263, 0.905, 0.2481], ["O", 0.7747, 0.6893, 0.7093], ["O", 0.4195, 0.9321, 0.3135], ["O", 0.1615, 0.8222, 0.6853], ["O", 0.2936, 0.0821, 0.3431], ["O", 0.1905, 0.8823, 0.2683], ["O", 0.6927, 0.9155, 0.3319], ["O", 0.4534, 0.4811, 0.3284], ["O", 0.6129, 0.409, 0.3866], ["Si", 0.4291, 0.8197, 0.423], ["O", 0.3273, 0.3114, 0.7624], ["Y", 0.5251, 0.6777, 0.4959], ["O", 0.0878, 0.3465, 0.2282], ["O", 0.7984, 0.545, 0.5465], ["O", 0.4376, 0.3427, 0.6657], ["O", 0.59, 0.866, 0.438], ["Y", 0.3161, 0.103, 0.6382], ["O", 0.8964, 0.2675, 0.299], ["O", 0.8878, 0.9613, 0.6817], ["O", 0.0305, 0.5515, 0.2632], ["O", 0.6163, 0.7998, 0.6727], ["O", 0.7365, 0.6754, 0.3498], ["O", 0.9026, 0.2764, 0.5053], ["O", 0.3855, 0.9396, 0.4242], ["Si", 0.3314, 0.367, 0.7015], ["Y", 0.0736, 0.2197, 0.4756], ["Si", 0.2039, 0.1436, 0.7708], ["O", 0.0936, 0.6449, 0.612], ["O", 0.871, 0.0941, 0.4326], ["Y", 0.4864, 0.2752, 0.8244], ["O", 0.346, 0.6965, 0.3792], ["O", 0.5583, 0.238, 0.8922], ["Y", 0.9326, 0.633, 0.6758], ["O", 0.7246, 0.1161, 0.7323], ["O", 0.5664, 0.2201, 0.762], ["Y", 0.0098, 0.1243, 0.6094], ["O", 0.2162, 0.0611, 0.7203], ["Y", 0.257, 0.7049, 0.2984], ["Si", 0.5617, 0.0908, 0.7322], ["Y", 0.792, 0.6939, 0.7931], ["Y", 0.3181, 0.4276, 0.2582], ["O", 0.5076, 0.2489, 0.5794], ["Y", 0.7475, 0.0401, 0.5144], ["Y", 0.3036, 0.8962, 0.5108], ["O", 0.3396, 0.7349, 0.6615], ["O", 0.0048, 0.8593, 0.8143], ["Y", 0.7895, 0.8826, 0.3985], ["Y", 0.9362, 0.8206, 0.5423], ["O", 0.4586, 0.354, 0.2304], ["Si", 0.035, 0.4107, 0.2765], ["O", 0.3401, 0.7283, 0.4758], ["Y", 0.6519, 0.0797, 0.3024], ["O", 0.5321, 0.575, 0.4201], ["O", 0.9407, 0.0284, 0.5303], ["O", 0.7276, 0.0008, 0.2355], ["O", 0.6002, 0.8374, 0.5515], ["O", 0.9838, 0.3492, 0.6107], ["O", 0.4616, 0.1361, 0.2616], ["Y", 0.9521, 0.1199, 0.2504], ["Si", 0.2295, 0.7794, 0.6383], ["O", 0.6272, 0.2909, 0.4802], ["O", 0.2928, 0.433, 0.4786], ["Si", 0.3062, 0.4273, 0.542], ["Y", 0.9579, 0.4767, 0.5442], ["Y", 0.4586, 0.7396, 0.7388], ["Y", 0.4749, 0.174, 0.4082], ["O", 0.0564, 0.1307, 0.7846], ["O", 0.2216, 0.6693, 0.7737], ["O", 0.7684, 0.7496, 0.4777], ["O", 0.1528, 0.191, 0.2976], ["O", 0.0093, 0.9556, 0.3558], ["O", 0.7745, 0.4376, 0.6474], ["O", 0.6325, 0.5127, 0.8367], ["Y", 0.6197, 0.4698, 0.6064], ["Si", 0.5881, 0.5348, 0.3667], ["O", 0.0848, 0.7027, 0.3543], ["Y", 0.5499, 0.9206, 0.616], ["O", 0.7707, 0.0848, 0.6076], ["O", 0.4771, 0.4924, 0.5505], ["O", 0.3688, 0.1164, 0.4927], ["O", 0.1954, 0.2105, 0.4008], ["O", 0.271, 0.0898, 0.8165], ["O", 0.7946, 0.7361, 0.6151], ["O", 0.6523, 0.1709, 0.3775], ["O", 0.0172, 0.4778, 0.7086], ["Si", 0.1534, 0.1074, 0.3498], ["O", 0.1767, 0.2859, 0.6729], ["H", 0.4591, 0.2245, 0.2508], ["H", 0.6911, 0.5458, 0.2415], ["H", 0.4797, 0.3441, 0.195], ["H", 0.9058, 0.8533, 0.2158], ["H", 0.0361, 0.9451, 0.8338], ["H", 0.5978, 0.214, 0.9211], ["H", 0.0569, 0.4417, 0.8387], ["H", 0.6523, 0.5089, 0.8731]]}, "definitions": "The barrier for holes is the channel's valence edge less the insulator's, and that for electrons is the insulator's conduction edge less the channel's. By our own rule, the glass's valence edge passes over one filled level for every 20 anions, which in oxides usually puts it 0.2 to 0.7 eV under the highest, and with nitrogen can put it further. Its conduction edge passes over up to as many empty levels that are spread over fewer than ten atoms.", "run_times": ["r²SCAN and HSE06 on the channel in our DFT code, 2 runs (3 to 12 atoms): 8 to 30 s each on 16 vCPUs (AMD EPYC, Intel Xeon).", "melt, quench and vibrations of the glass with PET-MAD, 6 runs (106 atoms): 1,943 to 2,225 s each on 4 vCPUs (AMD EPYC).", "r²SCAN relaxation of the glass in our DFT code, 6 runs (106 atoms): 108 to 1,017 s each on 16 vCPUs (AMD EPYC, Intel Xeon).", "levels of the glass in our DFT code, once with HSE06 and twice with dielectric-dependent PBE0, 6 runs (106 atoms): 289 to 596 s each on 16 vCPUs (AMD EPYC, Intel Xeon).", "melt and quench of the film with PET-MAD, 16 runs (126 atoms): 1,366 to 2,150 s each on 4 vCPUs (AMD EPYC).", "relaxation of the sheet on the film with PET-MAD and D3, 16 runs (162 atoms): 492 to 650 s each on 4 vCPUs (AMD EPYC).", "r²SCAN+rVV10 relaxation of the stack in our DFT code, 16 runs (162 atoms): 65 to 199 s each on 16 vCPUs (AMD EPYC, Intel Xeon)."]}